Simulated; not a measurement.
{"formula": "LaGaO3", "space_group": "Imma", "property": "Seebeck coefficient against doping and temperature", "of": {"carriers": "holes"}, "method": {"name": "Boltzmann equation at a constant relaxation time, on HSE06's bands with spin–orbit coupling, as our own script fitted them to its levels and r²SCAN's", "program": "The DFT code and BoltzTraP2 26.3.1", "known_error": "In our only tests with gaps over 1 eV in r²SCAN, on three oxides and TiCoSb, whose gaps reach 2.2 eV, it fell short of all 14 measured coefficients, typically by a third."}, "notes": ["BoltzTraP2 interpolated the bands from 444 k-points that symmetry leaves distinct, and misses further points near the edges by about 2 meV.", "Each mass is that of one parabolic band with as many holes and the same conductivity or Seebeck coefficient.", "The values without an axis are for grains of all orientations side by side.", "While one sign of carrier conducts, the coefficient depends on how the relaxation time changes with energy, and not on its length. The second set of values has scattering in proportion to the density of states, which in doped crystals missed measurements by more, nearly always falling short, and sometimes had the wrong sign.", "Doping only moves the Fermi level in the static crystal's bands, which is crude at 10²¹ per cm³. Phonon drag and polarons are left out, and whether the crystal can be so doped or so heated isn't calculated.", "The remaining notes are on the crystal's structure and ground state.", "A measured crystal that otherwise matches it is reported with a distortion to a lower symmetry, which the calculated one lacks.", "The gap in r²SCAN is typically 20 to 30% too narrow, by our tests."], "caution": "Some of these results are doubtful; see the notes after them.", "structure": {"cell": {"a": 5.487, "b": 7.759, "c": 5.539}, "sites": [["La", "4e", 0, 0.25, 0.4943], ["Ga", "4a", 0, 0, 0], ["O", "4e", 0, 0.25, 0.9273], ["O", "8g", 0.25, 0.0394, 0.25]], "relaxed_in": "r²SCAN", "starting_structure": "a calculated one from the Materials Project"}, "values": {"net_doping_per_cm3": [1e+18, 1e+19, 1e+20, 1e+21], "seebeck_coefficient_microvolt_per_K": {"300 K": [739, 542, 349, 177], "600 K": [830, 632, 434, 239], "900 K": [870, 671, 473, 276]}, "seebeck_coefficient_with_scattering_by_density_of_states_microvolt_per_K": {"300 K": [594, 397, 214, 97], "600 K": [747, 549, 353, 178], "900 K": [816, 618, 420, 231]}, "seebeck_coefficient_by_axis_microvolt_per_K": {"a": {"300 K": [760, 562, 367, 184], "600 K": [833, 635, 436, 239], "900 K": [867, 669, 470, 272]}, "b": {"300 K": [723, 526, 336, 174], "600 K": [828, 630, 432, 239], "900 K": [874, 676, 478, 281]}, "c": {"300 K": [722, 525, 334, 168], "600 K": [826, 627, 430, 237], "900 K": [870, 672, 474, 278]}}, "conductivity_over_relaxation_time_1e18_per_ohm_m_s": {"300 K": [0.018, 0.18, 1.8, 17], "600 K": [0.015, 0.15, 1.5, 14], "900 K": [0.012, 0.12, 1.2, 12]}, "conductivity_over_relaxation_time_by_axis_1e18_per_ohm_m_s": {"a": {"300 K": [0.024, 0.24, 2.4, 25], "600 K": [0.022, 0.22, 2.2, 21], "900 K": [0.018, 0.18, 1.8, 18]}, "b": {"300 K": [0.014, 0.14, 1.3, 12], "600 K": [0.011, 0.11, 1.1, 10], "900 K": [0.0091, 0.091, 0.91, 8.8]}, "c": {"300 K": [0.016, 0.16, 1.5, 14], "600 K": [0.012, 0.12, 1.2, 11], "900 K": [0.0099, 0.099, 0.99, 9.6]}}, "fermi_level_below_the_valence_band_top_eV": {"300 K": [-0.14, -0.08, -0.01, 0.06], "600 K": [-0.36, -0.24, -0.12, 0.01], "900 K": [-0.6, -0.42, -0.24, -0.05]}, "conductivity_mass_in_electron_masses": {"300 K": [1.6, 1.6, 1.6, 1.6], "600 K": [1.9, 1.9, 1.9, 2.0], "900 K": [2.3, 2.3, 2.3, 2.4]}, "seebeck_mass_in_electron_masses": {"300 K": [6.7, 6.8, 7.0, 7.9], "600 K": [6.8, 6.8, 6.8, 6.7], "900 K": [6.1, 6.1, 6.1, 6.0]}, "highest_power_factor_over_relaxation_time_1e10_W_per_m_K2_s": {"300 K": 54, "600 K": 82, "900 K": 91}, "doping_at_that_power_factor_per_cm3": {"300 K": 1e+21, "600 K": 1e+21, "900 K": 1e+21}, "seebeck_coefficient_at_that_power_factor_microvolt_per_K": {"300 K": 177, "600 K": 239, "900 K": 276}, "gap_of_these_bands_eV": 5.19}, "ground_state": {"method": "r²SCAN", "program": "dft", "energy_above_hull_meV_per_atom": 0, "magnetic_order": "none"}, "notes_on_the_results": {"notes": ["The bands are r²SCAN's, corrected by a fit to HSE06's own levels at 56 k-points. Near the edges the fit misses a point that is left out of it by about 7 meV, on average.", "The bands have a gap of 5.19 eV, against a gap of 4.19 eV in r²SCAN with spin–orbit coupling. HSE06 places f bands only roughly, so these results would be unreliable if the narrow f bands of La lay near a band edge, which this calculation doesn't tell.", "Within 0.3 eV of their top, the valence bands have maxima at the zone-boundary point k = (0.5, 0, 0.5) (2 valleys), at a point near k = (0, 0, 0.62) (2 valleys, 0.03 eV lower), at Γ (one valley, 0.10 eV lower), at the zone-boundary point k = (0, 0.5, 0.5) (2 valleys, 0.15 eV lower) and further off at other points. Here k is in the reciprocal axes of the conventional cell. Valleys with a barrier of under 15 meV between them count as one.", "The highest power factor is sought among the dopings of 10¹⁷ to 10²¹ per cm³ that give the coefficient the carriers' own sign, and leave the Fermi level within 0.5 eV of the gap. At 300, 600 and 900 K it is still rising at one of those limits."]}, "run_times": {"this_property": ["r²SCAN+SOC single point with band energies, 4 runs (10 atoms, 72 k-points): from 9 s (bands at 64 k-points) to 19 s (bands at 143 k-points) on 16 vCPUs (AMD EPYC), summing to 63 s.", "r²SCAN+SOC single point with band energies, 2 runs (10 atoms, 72 k-points): 11 s (bands at 3 k-points) and 15 s (bands at 8 k-points) on 4 vCPUs (AMD EPYC).", "Gaussian-process model of a hybrid's correction to the bands, 3 runs: 3 to 5 s each on 4 vCPUs (Intel Xeon), summing to 12 s.", "HSE06+SOC single point with band energies, 2 runs (10 atoms, 3×3×3 k-mesh, light settings): 40 s (bands at 20 k-points) and 53 s (bands at 28 k-points) on 16 vCPUs (AMD EPYC).", "BoltzTraP2, band interpolation and Boltzmann transport (10 atoms, 11 bands, 444 irreducible k-points): 9 s on 4 vCPUs (Intel Xeon).", "BoltzTraP2, band interpolation and search for valleys (10 atoms, 11 bands, 444 irreducible k-points): 4 s on 4 vCPUs (Intel Xeon).", "Together these used 45 vCPU-minutes."]}}